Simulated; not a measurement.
{"step": "Al(N(CH3)2)2I* → Al(N(CH3)2)I* + N(CH3)2*", "face": "θ-CuAl₂(101)", "about": "Part of a network of reactions for the thermal atomic layer deposition of CuAl2 on itself. The slab was cut from the crystal at rev-vdW-DF2's lattice (a = 6.044, c = 4.870 Å), and is 6.3 Å thick, with its lowest 42% of atoms held and Al and Cu outermost. In rev-vdW-DF2 its surface energy is 20% above that of the lowest face that was tried, (001), at chemical potentials midway between those of the film's equilibria with its two neighbouring solids. In rev-vdW-DF2's tests of this slab with Cl, CO and an adatom, a finer k-mesh than the energies' moved an energy of adsorption by up to 0.03 eV (2.5%), a wider cell (where the site was the same) by 0.01 eV (1.1%), and more held layers by 0.11 eV (10.4%), where the percentages are of those energies' mean size. By rev-vdW-DF2's static energies this ending would take up more Al even at the film's Al-poor limit, so a lone fragment here binds to a face that would probably be partly covered. The film is taken to be this form of the crystal, though it may grow in another, or be amorphous.", "method": "Plane-wave PAW DFT in our DFT code. rev-vdW-DF2 made the structures and vibrations, from starts that learned potentials proposed, and r²SCAN+rVV10, optB88-vdW and RPBE are single points on those structures. optB88-vdW is close kin to rev-vdW-DF2, so their agreement shows little, and RPBE has no dispersion, so it binds large fragments too weakly. A star marks what is adsorbed. Each fragment is alone in its cell on a clean face, where a film that grows is crowded and rough. Energies are electronic, with no zero-point energy unless they say so. The slab is Al48Cu24, with its lowest 30 atoms held, in a cell of 1.41 nm² by 22.5 Å, with a dipole correction. Its k-mesh is 2×2 shifted for structures and 3×3 shifted for energies, which are extrapolated from a Gaussian smearing of 0.2 eV. Each energy had a search for lower electronic states. rev-vdW-DF2's also tested for a magnet, and the other methods have spin only where it found one. Wavenumbers are with the slab held still, so by the reduced mass the stretch of a bond to one of its atoms is too low, by up to about half where that atom is much the lighter. Reactants and products are each at their lowest found, and apart, from runs that aren't among those timed here. Free molecules and solids were relaxed in rev-vdW-DF2 too, in cells and meshes of their own, and each method has one cutoff for them and the slab. Atoms count as bonded within 1.22 times the sum of their covalent radii plus 0.1 Å, and hollows of different stacking aren't told apart.", "search": "The learned potential PET-MAD began 18 scans and 40 guesses with the bonds half made, and refined the lowest, which it also tried at 24 other places. Another learned potential climbed from 32 copies of the lowest tops. DFT tried 4 of the lowest paths, and a lower one may exist. Moves between sites and conformers are taken to be faster than the step. One calculator jumped between all these structures, which is the likely cause of any warning on its trajectory's energy.", "known_errors": ["Against 15 barriers of small molecules on Ru, Rh, Ir and NiAl, derived from measurements (three are those of functionals that match molecular beams, one of them RPBE), the mean absolute error was 0.41 eV (46% of the mean size) in rev-vdW-DF2, 0.50 (55%) in r²SCAN+rVV10, 0.35 (39%) in optB88-vdW and 0.16 (18%) in RPBE. On average rev-vdW-DF2 put the 7 from the gas 0.56 eV (77%) too low, the 5 splittings on the surface 0.29 eV (31%) too low and the 3 recombinations 0.28 eV (22%) too high. In rev-vdW-DF2, 29 differences between them of over 0.2 eV (0.87 on average) were 58% off, and 86% had the right sign. So rev-vdW-DF2 missed our pass mark (0.2 eV and 25%, with differences under 50% off and 85% right in sign). RPBE met it. Trends between faces are barely tested. No measured case had a halogen, a precursor or a large ligand, or was on Mo or a silicide.", "In all 26 whole reactions that were checked against tabulated enthalpies (of metal halides, carbonyls and RuO₄), all four methods put the way from the gaseous precursor to the film too far uphill, by a mean 1.6 to 1.9 eV a molecule (47% to 57% of the mean size). Their spread doesn't show this error, and how it's shared among the steps is unknown.", "A random 162 steps were searched again on PET-MAD alone, about three times as hard and from another seed. In rev-vdW-DF2 its top was over 0.1 eV lower (about 14% of a typical barrier) in 24, and that much higher in 11. Only 10 of the lower ones were converged saddles that lead to the products, and those were at most 0.5 eV lower.", "As a test of the program alone, VASP made r²SCAN+rVV10 single points on the same structures for 1099 steps of smaller fragments without spin. Its barriers differed from our DFT code's by a mean 0.004 eV (0.6% of their mean size), and by at most 0.03."], "outcome": "The top is a saddle that was converged on DFT's forces, with a negative curvature along its mode. DFT relaxations from its two sides gave the structures before and after it. Those could stop at 0.05 eV/Å, so either may be a shelf and no true minimum.", "top_above_the_reactants_eV": {"rev-vdW-DF2": 0.64, "r²SCAN+rVV10": 0.63, "optB88-vdW": 0.66, "RPBE": 0.52, "range": "0.14 eV, 23% of their mean size (0.03 eV without RPBE)"}, "top_above_the_free_molecule_eV": {"rev-vdW-DF2": -1.88, "r²SCAN+rVV10": -2.2, "optB88-vdW": -1.94, "RPBE": -0.38, "range": "1.82 eV, 114% of their mean size (0.32 eV without RPBE)", "signs": "agree"}, "reaction_energy_eV": {"rev-vdW-DF2": 0.1, "r²SCAN+rVV10": 0.03, "optB88-vdW": 0.18, "RPBE": -0.09, "range": "0.27 eV, of values near zero (0.15 eV without RPBE)", "signs": "differ, but only by RPBE's"}, "rates": {"about": "By transition-state theory, at kT/h over the highest in free energy of the top and the two sides, with no tunnelling, diffusion or count of equivalent paths. Where two fragments meet, a constant is per site, and is to be multiplied by both coverages. The adsorbate's atoms vibrate harmonically on a rigid slab, with imaginary modes and those under 50 cm⁻¹ raised to that, which understates the entropy of what is loosely bound.", "°C": [200, 300, 400], "forward": {"rev-vdW-DF2_zero_point_change_to_the_top_eV": -0.06, "rev-vdW-DF2_prefactor_over_the_top_at_300_°C_per_s": "5.1e+13", "log10_rate_constant_per_s": {"rev-vdW-DF2": [7.5, 8.6, 9.5], "r²SCAN+rVV10": [7.5, 8.7, 9.5], "optB88-vdW": [7.3, 8.5, 9.3], "RPBE": [8.8, 9.7, 10.4], "range": [1.5, 1.2, 1.1], "range_without_RPBE": [0.2, 0.2, 0.2]}}, "backward": {"rev-vdW-DF2_zero_point_change_to_the_top_eV": -0.03, "rev-vdW-DF2_prefactor_over_the_top_at_300_°C_per_s": "1.1e+13", "log10_rate_constant_per_s": {"rev-vdW-DF2": [7.5, 8.5, 9.2], "r²SCAN+rVV10": [6.8, 7.9, 8.7], "optB88-vdW": [8.2, 9.1, 9.7], "RPBE": [6.9, 8.0, 8.7], "range": [1.4, 1.2, 1.0], "range_without_RPBE": [1.4, 1.2, 1.0]}}, "from_the_gas": {"about": "Of an ideal gas that is trapped at every collision, and then either leaves or takes this step, on 15 sites a nm².", "collisions_per_site_and_s_at_10_Pa": [5200.0, 4700.0, 4400.0], "log10_chance_per_collision": {"rev-vdW-DF2": [0.0, 0.0, 0.0], "r²SCAN+rVV10": [0.0, 0.0, 0.0], "optB88-vdW": [0.0, 0.0, 0.0], "RPBE": [-2.7, -3.2, -3.6], "range": [2.7, 3.2, 3.6], "range_without_RPBE": [0.0, 0.0, 0.0]}}}, "in_rev-vdW-DF2": {"apart": {"Al(N(CH3)2)2I*": "Al to 2 Al and 1 Cu; N to 1 Al (×2)", "Al(N(CH3)2)I*": "Al to 1 Al and 1 Cu; N to 1 Al", "N(CH3)2*": "N to 1 Al and 1 Cu"}, "along_the_path": {"before": {"eV_against_the_top_on_the_structures_mesh": -0.4, "parting_Al1–N15_Å": 2.03, "bonded": "Al to 3 Al and 1 Cu; N to 1 Al (×2)"}, "top": {"eV_against_the_top_on_the_structures_mesh": 0.0, "parting_Al1–N15_Å": 2.97, "bonded": "Al to 2 Al and 1 Cu; N to 1 Al (×2)"}, "after": {"eV_against_the_top_on_the_structures_mesh": -0.39, "parting_Al1–N15_Å": 4.2, "bonded": "Al to 2 Al and 1 Cu; N to 1 Al; N to 1 Al and 1 Cu"}}, "at_the_top": {"bonds_to_the_slab_Å": {"Al1–Cu(s)": [2.38], "Al1–Al(s)": [2.82, 3.03], "N6–Al(s)": [2.0], "N15–Al(s)": [1.85]}, "own_bonds_Å": {"Al1–N6": 1.99, "C2–N6": 1.49, "N6–C7": 1.49, "C11–N15": 1.46, "N15–C16": 1.46, "Al1–I20": 2.54}, "bader_charge_e": -0.81, "bader_charges_e": {"Al1": 1.54, "C2": 0.27, "N6": -1.5, "C7": 0.27, "C11": 0.32, "N15": -1.38, "C16": 0.32, "I20": -0.69}, "work_function_eV": {"clean": 4.6, "with_it": 4.25}, "d_band_centre_of_the_bonded_atoms_when_clean_eV": -3.3, "largest_move_of_a_slab_atom_Å": 0.16, "wavenumbers_cm-1": "77i 20 42 60 64 73 90 116 134 175 197 205 220 230 259 261 271 278 284 307 379 466 475 503 861 925 1006 1035 1066 1070 1082 1110 1126 1137 1202 1221 1380 1384 1406 1406 1412 1421 1424 1432 1437 1439 1452 1456 2862 2866 2903 2904 2909 2928 2957 2963 2967 2975 2981 2995", "structure_Å": "Al1 0.00 0.00 1.65; C2 -2.64 0.42 2.69; H3 -2.31 0.28 3.74; H4 -2.82 -0.57 2.24; H5 -3.59 0.97 2.69; N6 -1.60 1.16 1.92; C7 -1.38 2.48 2.56; H8 -0.57 3.02 2.04; H9 -2.30 3.09 2.51; H10 -1.08 2.35 3.61; C11 2.41 -2.89 2.43; H12 2.72 -3.95 2.54; H13 3.17 -2.37 1.83; H14 2.40 -2.43 3.43; N15 1.09 -2.76 1.81; C16 0.06 -3.37 2.65; H17 -0.94 -3.21 2.23; H18 0.08 -2.93 3.67; H19 0.21 -4.46 2.76; I20 1.34 0.37 3.78; Al(s) 1.23 0.79 -0.76; Cu(s) -0.77 -0.85 -0.44; Al(s) -2.17 1.33 0.01; Al(s) 0.82 -2.64 -0.01"}}, "notes": ["No barrier was sought between the gas and its adsorbed state."], "run_times": ["a search for a fragment's poses with the learned potential PET-MAD (92 atoms): 753 s on 16 vCPUs (AMD EPYC).", "a search for a step's saddles with the learned potential PET-MAD (92 atoms): 789 s on 16 vCPUs (AMD EPYC).", "rev-vdW-DF2 search for a saddle and its ends in our DFT code, with the learned potential PET-MAD choosing the steps, 2 runs (92 atoms): 532 to 1,161 s each on 16 vCPUs (AMD EPYC, Intel Xeon).", "rev-vdW-DF2 relaxation of a slab in our DFT code (72 atoms): 53 s on 16 vCPUs (Intel Xeon).", "rev-vdW-DF2 single point on a slab in our DFT code, with a search for lower electronic states, 3 runs (72 to 92 atoms): 18 to 276 s each on 16 vCPUs (AMD EPYC, Intel Xeon).", "r²SCAN+rVV10 single point on a slab in our DFT code, with a search for lower electronic states, 2 runs (72 to 92 atoms): 152 to 223 s each on 16 vCPUs (AMD EPYC, Intel Xeon).", "optB88-vdW single point on a slab in our DFT code, with a search for lower electronic states, 2 runs (72 to 92 atoms): 28 to 39 s each on 16 vCPUs (AMD EPYC).", "RPBE single point on a slab in our DFT code, with a search for lower electronic states, 2 runs (72 to 92 atoms): 21 to 50 s each on 16 vCPUs (AMD EPYC).", "searches for saddles and their ends with a learned potential, and not DFT (92 atoms): 22 s on one shared H100.", "rev-vdW-DF2 force constants of an adsorbate by finite differences in our DFT code, 4 runs (92 atoms): 381 to 1,199 s each on 16 vCPUs (AMD EPYC, Intel Xeon)."]}